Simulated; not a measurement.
{"formula": "(NH3)2·H2O", "space_group": "P2_1/c", "property": "effective masses", "method": {"name": "r²SCAN+rVV10 without spin–orbit coupling or phonons, as the bare bands' conductivity masses, averaged over each edge's carriers at 300 K", "program": "The DFT code and BoltzTraP2 26.3.1"}, "notes": ["A carrier's mass is the harmonic mean over directions.", "The distance to the next band is the least at one k-point, among the states within 0.1 eV of the edge.", "Values are capped at 50 mₑ. A heavier mass is only rough, and the interpolation's noise can make it far too light.", "The remaining notes are on the crystal's structure and ground state.", "In a crystal of molecules, the gap in r²SCAN+rVV10 was typically 35 to 45% narrower than by G₀W₀ in our tests."], "caution": "Some of these results are doubtful; see the notes after them.", "values": {"electron_mass_mₑ": 0.51, "electron_masses_by_direction_mₑ": {"along b": 0.48, "across that direction": 0.52}, "electron_density_of_states_mass_mₑ": 0.5, "effective_density_of_conduction_states_at_300_K_per_cm3": 8.9e+18, "conduction_bottom_at": "Γ", "distance_to_the_next_conduction_band_eV": 2.12, "hole_mass_mₑ": 4.1, "hole_masses_by_direction_mₑ": {"along b": 1.6, "at 14° from a": 11, "at 14° from the normal to the ab plane": "over 50"}, "hole_density_of_states_mass_mₑ": 8.7, "effective_density_of_valence_states_at_300_K_per_cm3": 6.5e+20, "valence_top_at": "Γ", "distance_to_the_next_valence_band_eV": 0.0}, "structure": {"cell": {"a": 5.19, "b": 8.003, "c": 7.941, "beta": 90.05}, "sites": [["N", "4e", 0.2286, 0.0958, 0.3693], ["N", "4e", 0.2631, 0.6659, 0.4836], ["H", "4e", 0.0722, 0.0312, 0.3267], ["H", "4e", 0.089, 0.7041, 0.5275], ["H", "4e", 0.2347, 0.0827, 0.4972], ["H", "4e", 0.2508, 0.1992, 0.7957], ["H", "4e", 0.2623, 0.0017, 0.8406], ["H", "4e", 0.389, 0.0377, 0.3237], ["H", "4e", 0.3758, 0.6428, 0.5859], ["H", "4e", 0.343, 0.7662, 0.4249], ["O", "4e", 0.2798, 0.0851, 0.7477]], "relaxed_in": "r²SCAN+rVV10", "starting_structure": "a calculated one from the Materials Cloud three-dimensional crystals database, as copied in the data set Massive Atomic Diversity"}, "ground_state": {"method": "r²SCAN+rVV10", "program": "dft", "energy_above_hull_meV_per_atom": 0, "magnetic_order": "none"}, "notes_on_the_results": {"notes": ["Holes, whose edge lies at Γ: 1.61 mₑ along b, 10.6 at 14° from a and 61 at 14° from the normal to the ab plane, with a harmonic mean of 4.09. Their density-of-states mass, with all bands and valleys, is 8.74 mₑ. At the edge's own wavevector, the next band lies 0.06 eV lower. Among the states within 0.1 eV of the edge, that vertical distance falls to zero.", "The remaining notes are on the crystal's structure and ground state.", "The crystal's relaxation moved far from the starting structure."], "on_the_method": {"known_error": "We have no test on crystals of molecules or on bands as narrow as its holes', whose masses depend strongly on the functional, and whose real carriers often hop as small polarons."}}, "run_times": {"this_property": ["r²SCAN+rVV10 single point with band energies, 7 runs (44 atoms, 24 k-points): from 5 s (bands at 5 k-points) to 15 s (bands at 320 k-points) on 16 vCPUs (AMD EPYC), summing to 68 s.", "BoltzTraP2, band interpolation and Boltzmann transport (44 atoms, 7 bands, 571 irreducible k-points): 25 s on 4 vCPUs (AMD EPYC).", "Together these used 20 vCPU-minutes."]}}